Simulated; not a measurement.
{"subject": "Diffusion of one Au adatom on bare β-Si₃N₄(0001)", "series": ["Adatoms on bare β-Si₃N₄(0001), in which the adatom changes", "Au adatoms on bare faces of compounds and semiconductors, in which the substrate changes"], "substrate": "The cell has H₁₈N₆₀Si₄₅ and one adatom, in 13.16 × 13.16 Å at 120°, and is 22.8 Å high. The slab was cut from the bulk crystal, with five atomic planes. Its lowest layers are held at the bulk's places, and their cut bonds are capped with H. Its top was annealed with the learned potential PET-MAD-S 1.6, and r²SCAN+rVV10 then chose among several forms. Its lattice constants are r²SCAN+rVV10's. This is the cleaved face, whose threefold Si and twofold N atoms have states in the gap. The crystal's own narrow channels run straight through the slab, to its held back. So a structure in which the slab's atoms have moved far can count some of that gain as binding. The clean slab was relaxed in each semilocal method, also from one random shake, which found nothing lower by over 0.02 eV.", "method": {"r²SCAN+rVV10": "Plane-wave PAW in the DFT code, with a cutoff of 510 eV (the middle of a smooth one), 2 × 2 k-points centred on Γ, Gaussian smearing of 0.01 eV extrapolated to zero, and a dipole correction. Spin is collinear, with a free moment. Each site and saddle is converged to 0.03 eV/Å on DFT's own forces, and each saddle's DFT curvature along its path is negative or nearly zero, unless a doubt says otherwise. Forces had an SCF tolerance of 1e-6 eV an atom, which is looser than the default. Each energy had the default, and the program's search for lower electronic states.", "rev-vdW-DF2": "Converged in the same way in the same cell, with a cutoff of 510 eV. Its points began at r²SCAN+rVV10's, and it had no search of its own for other sites or paths.", "PBEsol": "Converged in the same way in the same cell, with a cutoff of 510 eV. r²SCAN+rVV10's points didn't give its barriers, so it had a search of its own, from those paths.", "HSE06+D3(BJ)": "Single points on r²SCAN+rVV10's structures, at 510 eV, with the search for lower electronic states. D3 has its published weights, under which its coefficients can jump along a path, so the barriers are HSE06's without it. Only each route's highest saddle was repeated.", "search": "The learned potential PET-MAD-S v1.6.0, corrected to this case's 48 r²SCAN+rVV10 points, proposed the structures. From 17 unlike places it found 2 sites and traced 3 paths between sites. Exchange with the surface's atoms isn't covered. Every energy here is DFT's, but which sites a saddle joins, and the stability of each point in other directions, rest on that corrected potential. Further rounds let routes stop at minima beneath the surface that lie above the lowest site, but DFT converged no lower route, so the sites and routes are the earlier rounds'.", "left_out": "The energies have no zero-point or thermal part, and no spin–orbit coupling. The cell is neutral, and the surface has no defects but those named."}, "known_errors": ["Against 87 measured barriers on flat faces, mostly of metals, r²SCAN+rVV10's median error is 26% (0.08 eV), more often too high than too low, which misses our mark of 20%. Between cases that share an adatom or a substrate and differ by over 0.1 eV, it has the right order in 169 of 186 pairs, with a mean error of 47% of the mean difference. The measurements have errors too, and those of different laboratories sometimes differ severalfold. Only 9 of them aren't on metals (Ge(001), Si(001), TiO2(110), graphene), and there the median error is 31% (0.09 eV), or 26% in PBEsol.", "Against 26 measured adsorption energies of metal atoms, nearly all on metals, r²SCAN+rVV10's median error is 26% (0.53 eV; always guessing the measured median gives 15%), and it binds too strongly in 21. That misses our mark of 10%.", "A harder search from other starts, begun on another potential, was made for 19 random cases of this sort (4 slower ones, on the less symmetric faces above all, had not ended, and may do worse). It changed 1 of 18 barriers by over 0.03 eV (+0.12 eV), and 3 more had a value in only one of the searches. Rearranged structures are only met by chance, and it met one over 0.1 eV below the usual search's lowest in 4 of those cases. In one its lowest site was 0.1 eV (3%) lower.", "Thicker or wider slabs of this sort weren't tried with an adatom."], "meanings": "An adsorption energy is from the clean slab and the free atom, and is negative where the atom binds. A barrier for hopping is the highest saddle on the lowest route that was found from the adatom's lowest site to a copy of it, less that site's energy. A structure counts as rearranged, and not as a site, if an atom of the slab has left its place, or if the adatom lies over 2 Å below where it would touch the slab from above (by covalent radii).", "energies_eV": {"barrier for hopping, in the easiest direction": {"r²SCAN+rVV10": 1.615, "rev-vdW-DF2": 1.451, "PBEsol": 1.777, "HSE06": 1.542}, "adsorption energy": {"r²SCAN+rVV10": -2.783, "rev-vdW-DF2": -2.476, "PBEsol": -2.853, "HSE06+D3(BJ)": -2.504}}, "agreement_between_methods": ["The barrier for hopping spans 0.326 eV among these 4 methods, or 20% of their mean size.", "The adsorption energy spans 0.377 eV among these 4 methods, or 14% of their mean size.", "They agree on the sign of each energy that more than one of them gives."], "rates_per_second": {"about": "At 25, 100, 250 and 400 °C, for crossing one copy of that saddle from the site that its barrier counts from, by transition-state theory with no tunnelling or recrossing. Every method takes r²SCAN+rVV10's prefactors, which treat the adatom alone, on a held slab, as a quantum harmonic oscillator. The prefactors haven't been checked against measurements, and an error of 0.1 eV in a barrier changes a rate 49-fold at 25 °C and 5.6-fold at 400 °C.", "hopping, in the easiest direction": {"prefactor": "4.0e12, 4.0e12, 4.0e12, 4.0e12 (from vibrations of 1.0, 3.0 and 3.6 THz at the site, and 0.9 and 3.1 THz across the saddle)", "r²SCAN+rVV10": "2.0e-15, 6.1e-10, 1.1e-3, 3.2e0", "rev-vdW-DF2": "1.2e-12, 1.0e-7, 4.2e-2, 5.4e1", "PBEsol": "3.7e-18, 4.0e-12, 3.0e-5, 2.0e-1", "HSE06": "3.4e-14, 5.9e-9, 5.5e-3, 1.1e1", "fastest_over_slowest": "3.2e5, 2.5e4, 1.4e3, 2.8e2"}}, "routes_in_r²SCAN+rVV10": {"barrier for hopping, in the easiest direction": "Routes of this height span the whole plane. On the corrected potential one of them has 3 moves, of 2.5, 2.5 and 4.0 Å, and advances by (6.6, -3.8) Å."}, "sites_and_saddles_in_r²SCAN+rVV10": {"lowest site": {"nearest_neighbours_A": "1 N at 2.17, 1 Si at 2.33", "height_over_the_clean_slab's_outermost_atom_A": 1.24, "most_displaced_atom_of_the_slab": "Si, by 0.28 Å", "adatom's_Bader_charge_e": -0.19, "adatom's_Hirshfeld_moment_muB": 0.55, "cell's_moment_muB": 1.0, "highest_filled_and_lowest_empty_level_at_the_sampled_k_points_from_the_vacuum_eV": {"r²SCAN+rVV10": [-5.78, -4.75], "HSE06+D3(BJ)": [-6.03, -4.38]}, "atoms_around_the_adatom_A": "Au 0.00 0.00 0.00; N -1.38 0.78 -1.48; Si 1.80 -0.09 -1.49; Si -0.89 -0.06 -2.92; N 0.83 -0.25 -2.95; N 2.79 1.19 -1.47; N 0.33 -3.05 -1.45; N 2.76 -1.60 -1.24; Si -2.15 2.20 -1.71; N -1.61 -1.61 -2.90; Si 1.92 -3.02 -1.70; Si -0.58 -3.01 -2.86"}, "saddle of the hop": {"energy_over_the_lowest_site_eV": 1.615, "nearest_neighbours_A": "1 N at 2.14", "height_over_the_clean_slab's_outermost_atom_A": 1.44, "most_displaced_atom_of_the_slab": "N, by 0.09 Å", "adatom's_Bader_charge_e": -0.07, "adatom's_Hirshfeld_moment_muB": 0.69, "cell's_moment_muB": 1.0, "highest_filled_and_lowest_empty_level_at_the_sampled_k_points_from_the_vacuum_eV": {"r²SCAN+rVV10": [-4.86, -4.16], "HSE06+D3(BJ)": [-4.8, -3.84]}, "adatom's_rough_share_of_the_motion_along_the_path": 0.66, "atoms_around_the_adatom_A": "Au 0.00 0.00 0.00; N 0.17 1.27 -1.72; Si 0.60 0.38 -3.11; Si -0.66 2.64 -1.91; N -0.11 -1.19 -3.12; N -2.30 -2.17 -1.67; N 1.83 -2.63 -1.66; N -2.32 2.61 -1.43; Si -3.15 1.12 -1.85; Si -1.83 -1.38 -3.06; Si 3.41 0.28 -1.85; N 2.32 0.14 -3.16; N -2.47 0.25 -3.14; Si 0.91 -2.59 -3.06"}, "other site 1": {"energy_over_the_lowest_site_eV": 0.101, "nearest_neighbours_A": "3 N at 2.38, 3 Si at 2.63", "height_over_the_clean_slab's_outermost_atom_A": 0.24, "most_displaced_atom_of_the_slab": "Si, by 0.23 Å", "adatom's_Bader_charge_e": 0.08, "adatom's_Hirshfeld_moment_muB": 0.06, "cell's_moment_muB": 1.0, "highest_filled_and_lowest_empty_level_at_the_sampled_k_points_from_the_vacuum_eV": {"r²SCAN+rVV10": [-5.13, -4.4]}, "atoms_around_the_adatom_A": "Au 0.00 0.00 0.00; N -1.86 -1.40 -0.49; N -0.28 2.31 -0.49; N 2.14 -0.91 -0.49; Si 1.36 2.17 -0.58; Si -2.56 0.09 -0.58; Si 1.20 -2.27 -0.58; N -2.26 1.04 -1.98; N 2.03 1.44 -1.98; N 0.23 -2.48 -1.98; Si -1.50 -2.25 -1.92; Si -1.20 2.42 -1.92; Si 2.70 -0.17 -1.92; N -1.94 -1.38 -3.39; N -0.23 2.37 -3.39; N 2.17 -0.99 -3.39"}}, "in_the_other_searches": {"PBEsol": {"lowest site": {"nearest_neighbours_A": "3 N at 2.34, 3 Si at 2.61", "size_of_the_adatom's_moment_muB": 0.08}, "saddle of the easiest hop": {"nearest_neighbours_A": "1 N at 2.10", "size_of_the_adatom's_moment_muB": 0.56}}}, "clean_surface": {"band_edges_on_a_Γ_centred_3x3_mesh_from_the_vacuum_eV": {"r²SCAN+rVV10": [-6.19, -3.34], "HSE06+D3(BJ)": [-6.75, -3.02]}, "the_same_at_the_k_points_of_the_adatom's_runs,_which_can_miss_the_edges": {"r²SCAN+rVV10": [-6.19, -3.35], "HSE06+D3(BJ)": [-6.75, -3.03]}}, "free_atom": {"moment_muB": {"r²SCAN+rVV10": 1.0, "rev-vdW-DF2": 1.0, "PBEsol": 1.0, "HSE06+D3(BJ)": 1.0}}, "run_times": ["r²SCAN+rVV10 relaxation of a clean slab (123 atoms): 97 s on 16 vCPUs (AMD EPYC).", "search for sites and paths on the learned potential PET-MAD-S v1.6.0 (124 atoms): 482 s on 16 vCPUs (AMD EPYC).", "r²SCAN+rVV10 single points that steer the search in the DFT code, 10 runs (124 atoms): 45 to 339 s each on 16 vCPUs (AMD EPYC, Intel Xeon, Intel Xeon 6975P-C).", "search for sites and paths on the learned potential PET-MAD-S v1.6.0, corrected to the DFT points so far, 8 runs (124 atoms): 421 to 2,441 s each on 16 vCPUs (AMD EPYC, Intel Xeon).", "r²SCAN+rVV10 points that settle a minimum, and its search for lower states, in the DFT code, 3 runs (124 atoms): 501 to 769 s each on 16 vCPUs (AMD EPYC, Intel Xeon).", "r²SCAN+rVV10 points that settle a saddle, and its search for lower states, in the DFT code (124 atoms): 2,104 s on 16 vCPUs (AMD EPYC).", "r²SCAN+rVV10 single point of a clean slab, with the search for lower states, in the DFT code (123 atoms): 93 s on 16 vCPUs (AMD EPYC).", "r²SCAN+rVV10 states of a free atom in the DFT code (1 atoms): 33 s on 8 vCPUs (AMD EPYC).", "r²SCAN+rVV10 single point of a clean slab, for its band edges, in the DFT code (123 atoms): 9 s on one H200.", "r²SCAN+rVV10 single points for the adatom's vibrations in the DFT code, 2 runs (124 atoms): 394 to 400 s each on 16 vCPUs (Intel Xeon, Intel Xeon 6975P-C).", "rev-vdW-DF2 relaxation of a clean slab, 2 runs (123 atoms): 43 to 146 s each on 16 vCPUs (AMD EPYC).", "rev-vdW-DF2 single point of a clean slab, with the search for lower states, in the DFT code (123 atoms): 86 s on 16 vCPUs (AMD EPYC).", "rev-vdW-DF2 states of a free atom in the DFT code (1 atoms): 26 s on 8 vCPUs (AMD EPYC).", "rev-vdW-DF2 points that settle a saddle, and its search for lower states, in the DFT code (124 atoms): 331 s on 16 vCPUs (Intel Xeon).", "rev-vdW-DF2 points that settle a minimum, and its search for lower states, in the DFT code, 2 runs (124 atoms): 146 to 304 s each on 16 vCPUs (AMD EPYC, Intel Xeon).", "PBEsol relaxation of a clean slab, 2 runs (123 atoms): 29 to 96 s each on 16 vCPUs (AMD EPYC).", "PBEsol single point of a clean slab, with the search for lower states, in the DFT code (123 atoms): 79 s on 16 vCPUs (AMD EPYC).", "PBEsol states of a free atom in the DFT code (1 atoms): 11 s on 8 vCPUs (AMD EPYC).", "PBEsol points that settle a saddle, and its search for lower states, in the DFT code (124 atoms): 224 s on 16 vCPUs (AMD EPYC).", "PBEsol points that settle a minimum, and its search for lower states, in the DFT code, 2 runs (124 atoms): 157 to 366 s each on 16 vCPUs (AMD EPYC 9755, Intel Xeon).", "PBEsol single points that steer the search in the DFT code, 4 runs (124 atoms): 80 to 116 s each on 16 vCPUs (AMD EPYC 9755, Intel Xeon, Intel Xeon 6975P-C).", "HSE06+D3(BJ) single point of a clean slab, with the search for lower states, in the DFT code (123 atoms): 34 s on one H100.", "HSE06+D3(BJ) states of a free atom in the DFT code (1 atoms): 36 s on 8 vCPUs (AMD EPYC).", "HSE06+D3(BJ) single point of a clean slab, for its band edges, in the DFT code (123 atoms): 9 s on one H100.", "HSE06+D3(BJ) single points, with the search for lower states, in the DFT code (124 atoms): 66 s on one H100."]}